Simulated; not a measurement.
{"formula": "Cs2Rb(CO3)2", "space_group": "C2/m", "property": "magnetic ordering temperature, exchange couplings and magnons", "method": {"name": "r²SCAN linear response, with a classical Monte Carlo", "program": "The DFT code and UppASD 6.0.2"}, "notes": ["These values belong to the calculated collinear order, which may well not be the real one, and another order would have others.", "The spins are turned slightly, with all the electrons free to relax, and the energy is mapped on E = −Σ J e·e over pairs of unit vectors, so a positive J favours parallel spins.", "The Curie–Weiss temperature is much rougher than an ordering temperature, and can have the wrong sign where couplings compete.", "A coupling's neighbours are the number of such pairs that an atom of its first site has, on average.", "An element's sites are numbered as they come in the structure.", "The remaining notes are on the crystal's structure and ground state.", "r²SCAN can give a metal moments that are too large, or that the real one lacks, and can choose the wrong order."], "caution": "Some of these results are doubtful; see the notes after them.", "values": {"curie_temperature_K": 9.9, "mean_field_temperature_K": 135, "curie_weiss_temperature_K": 135, "model_keeps_the_order": true, "magnon_bandwidth_meV": 628, "spin_wave_stiffness_meV_Å2": 63, "exchange_stiffness_pJ_per_m": 0.12, "mean_spins_with_what_they_induce_μB": {"O1": 0.18, "O2": 0.16}, "chief_couplings": [{"pair": "O1–O2", "distance_Å": 2.22, "neighbours": 2, "J_meV": 17.5}, {"pair": "O1–O2", "distance_Å": 3.6, "neighbours": 2, "J_meV": 0.1}, {"pair": "O2–O2", "distance_Å": 2.22, "neighbours": 1, "J_meV": 15.7}, {"pair": "O2–O2", "distance_Å": 3.44, "neighbours": 1, "J_meV": 0.03}, {"pair": "O2–O2", "distance_Å": 3.81, "neighbours": 1, "J_meV": 0.04}, {"pair": "O2–O2", "distance_Å": 6.28, "neighbours": 2, "J_meV": 0.15}, {"pair": "O2–O2", "distance_Å": 6.28, "neighbours": 2, "J_meV": -0.01}, {"pair": "O1–O1", "distance_Å": 3.84, "neighbours": 2, "J_meV": -0.09}]}, "structure": {"cell": {"a": 11.024, "b": 6.023, "c": 7.608, "beta": 122.73}, "sites": [["Cs", "4i", 0.2097, 0, 0.684], ["Rb", "2a", 0, 0, 0], ["C", "4i", 0.4406, 0, 0.2498], ["O", "4i", 0.3067, 0, 0.1852], ["O", "8j", 0.0075, 0.3159, 0.28]], "relaxed_in": "r²SCAN", "starting_structure": "a calculated one from the Alexandria database"}, "ground_state": {"method": "r²SCAN", "program": "dft", "energy_above_hull_meV_per_atom": 19, "magnetic_order": "ferromagnetic", "kind_of_order_is_decided_in_this_method": false}, "notes_on_the_results": {"notes": ["No d or f shell in it has a moment of over 0.25 μB, so the model takes the atoms with the largest moments for its spins. Such moments needn't act as rigid spins, so its temperatures may be far off.", "An oxide or a halide without a gap is often a false metal, whose couplings can be far from the real crystal's.", "In this calculation it is a metal.", "All of one atom's couplings add up to: O1 +36.0, O2 +34.5 meV. The model fades them out between 12 and 24 Å, and each sum is of the faded ones, though the chief couplings are given whole.", "In the model this order is stable against every small turn, so no spiral, canting or other order lies lower.", "Moments this small change their size as they turn, which the model leaves out, so the temperatures may be wrong by a factor of two or more.", "The magnons are from linear spin-wave theory without anisotropy. Their stiffness is the geometric mean of three principal values that run from 35 to 110 meV Å². The higher magnons would be broadened by the electrons' spin flips. The model holds these small moments at a fixed size, so its magnons may be far off.", "The response is on a k-mesh of 420 points, with a smearing of 0.1 eV.", "A metal's distant couplings converge slowly. In our test on 142 metals of up to 16 atoms, by the force theorem, a k-mesh 1.5 times as fine, with the couplings faded out by 36 Å, changed the mean-field temperature by a median 1%. It changed those stiffnesses and magnon speeds that we would give as values by a median 3%, and one in ten by over 14%, and it reversed the order's stability against small turns in 9 of the metals.", "The remaining notes are on the crystal's structure and ground state.", "The magnetic order is undecided, since a rougher run with opposed spins, which are slight within the atomic spheres, ended near or below parallel spins and wasn't followed up.", "The ground state's Fermi level lies less than 0.1 eV above a gap of about 0.7 eV, with 1 electron between them for every 11 atoms, and less than 0.1 eV below a gap of about 4.7 eV, with 1 hole between them for every 11 atoms. The crystal's carriers and moments are those of holes in its anions' p bands. A functional without exact exchange spreads such holes too far, and so can a hybrid on the same symmetric structure. A real crystal would probably trap them, on single anions or in bonds between two, and not be a magnetic metal."]}, "run_times": {"this_property": ["r²SCAN single point (11 atoms, 72 k-points, spin-polarised, light settings): 21 s on 4 vCPUs (Intel Xeon).", "r²SCAN single point with exchange couplings (11 atoms, 420 k-points, spin-polarised): 11 min on 8 vCPUs (Intel Xeon).", "UppASD, classical Heisenberg Monte Carlo temperature scan with the model's ground state and spin waves (6 spins and 4,917 couplings per cell, supercells of some thousands of spins): 4.1 min on 2 vCPUs (AMD EPYC).", "Together these used 95 vCPU-minutes."]}}